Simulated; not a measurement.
{"formula": "SrPd5P3", "space_group": "Cmcm", "property": "plasma frequency and Fermi velocity", "method": {"name": "r²SCAN", "program": "The DFT code and BoltzTraP2 26.3.1", "known_error": "In our tests on 28 metals, its plasma frequencies missed the measured ones by 13% in the median and were mostly too high, most of all in the magnets Fe and FeSn, at 1.7 and 2.6 times the measured."}, "notes": ["BoltzTraP2 interpolated the bands from 2294 irreducible k-points. The sums over the Fermi surface are at 300 K, without spin–orbit coupling. The plasma frequency is Drude's, unscreened. All electrons are taken to have one mean free path λ, which isn't calculated. Correlations that make electrons heavier are left out."], "structure": {"cell": {"a": 3.837, "b": 12.606, "c": 12.653}, "sites": [["Sr", "4c", 0, 0.1484, 0.25], ["Pd", "4a", 0, 0, 0], ["Pd", "8f", 0, 0.2119, 0.5783], ["Pd", "8f", 0, 0.4411, 0.1454], ["P", "4c", 0, 0.8732, 0.25], ["P", "8f", 0, 0.3879, 0.542]], "relaxed_in": "r²SCAN", "starting_structure": "a calculated one from the Alexandria database"}, "values": {"plasma_frequency_eV": 2.28, "rms_fermi_velocity_1e5_m_per_s": 3.19, "resistivity_times_mean_free_path_1e-16_ohm_m2": 33.2, "lowest_plasma_frequency_eV": 1.62, "highest_plasma_frequency_eV": 3.0, "resistivity_times_mean_free_path_along_best_axis_1e-16_ohm_m2": 21.8, "resistivity_times_mean_free_path_along_worst_axis_1e-16_ohm_m2": 57.5}, "ground_state": {"method": "r²SCAN", "program": "dft", "energy_above_hull_meV_per_atom": 25, "magnetic_order": "none"}, "notes_on_the_results": {"notes": ["The plasma frequency is 3.00 eV along a, 2.00 along c and 1.62 along b, with a root mean square of 2.28. On their own k-mesh, these sums have 0.33 states per eV and atom at the Fermi level.", "The resistivity times λ is 21.8 × 10⁻¹⁶ Ω m² along a, 36.7 along c and 57.5 along b, with a harmonic mean of 33.2."]}, "run_times": {"this_property": ["r²SCAN single point with band energies, 12 runs (18 atoms, 180 k-points): from 16 s (bands at 54 k-points) to 97 s (bands at 765 k-points) on 16 vCPUs, summing to 9.7 min.", "BoltzTraP2, band interpolation and Boltzmann transport, 5 runs (18 atoms, 7 bands): from 3 s (54 irreducible k-points) to 29 s (2,294 irreducible k-points) on 4 vCPUs (AMD EPYC), summing to 45 s.", "Together these used 2.6 vCPU-hours."]}}